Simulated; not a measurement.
{"formula": "YCo2", "space_group": "Fd-3m", "property": "electric field gradients and quadrupole couplings", "method": {"name": "r²SCAN", "program": "dft", "known_error": "In our tests on 74 crystals, none a known magnet or with a U, 83 quadrupole couplings lay typically 10% from the measured ones, but small ones can be far off, and in four salts with nearly degenerate d orbitals Fe's Mössbauer splittings were mostly 1.6 to 3 times too large."}, "notes": ["The gradients are for atoms at rest. Vzz is the tensor's principal value of largest size. A coupling is the size of eQVzz/h, for the isotope's tabulated quadrupole moment Q (Stone, IAEA, INDC(NDS)-0833, 2021).", "The gradients are those of the magnetic state, whose order, uneven filling of the orbitals or slight distortion can give a site a gradient or an asymmetry that the structure's symmetry forbids. Where it makes a site's atoms differ, the largest is given. An NQR line leaves out the hyperfine field of that order, which would split it.", "The remaining notes are on the crystal's structure and ground state.", "r²SCAN puts the magnetic metals Cr, Fe and Co too low in energy beside many of their compounds, so one that has been made can seem unstable, most of all where that element is among its competing phases.", "r²SCAN can give a metal moments that are too large, or that the real one lacks, and can choose the wrong order."], "structure": {"origin_choice": 2, "cell": {"a": 7.173}, "sites": [["Y", "8a", 0.125, 0.125, 0.125], ["Co", "16d", 0.5, 0.5, 0.5]], "relaxed_in": "r²SCAN", "starting_structure": "a measured one from the Crystallography Open Database"}, "values": {"sites": {"Y": {"Vzz_1e21_V_per_m2": 0.0}, "Co": {"Vzz_1e21_V_per_m2": -3.27, "asymmetry": 0.0, "Vzz_axis": "along ⟨111⟩", "isotope": "59Co", "quadrupole_coupling_size_MHz": 33.2, "highest_NQR_line_MHz": 7.11}}}, "ground_state": {"method": "r²SCAN", "program": "dft", "energy_above_hull_meV_per_atom": 51, "magnetic_order": "ferromagnetic"}, "notes_on_the_results": {"notes": ["Among the atoms of Co, Vzz lies along 4 different directions.", "By Löwdin's projections, Co's d orbitals hold 7.82 electrons, and dxy + dx²−y² − (dxz + dyz)/2 − dz² is +0.08, with z along the axis of Vzz. These counts move charge from anions to cations, so they compare only between sites with like neighbours, and to about 0.03 electron. A positive imbalance makes Vzz more positive, but uneven p orbitals, which aren't counted, often outweigh it."]}, "run_times": {"this_property": ["r²SCAN single point with electric field gradients (6 atoms, 16×16×16 k-mesh, spin-polarised): 16 s on 16 vCPUs (AMD EPYC).", "r²SCAN single point with electric field gradients (6 atoms, 2,000 k-points, spin-polarised): 31 s on 4 vCPUs (AMD EPYC).", "r²SCAN single point (6 atoms, 1,024 k-points, spin-polarised): 22 s on 4 vCPUs (AMD EPYC).", "Together these used 7.8 vCPU-minutes."]}}